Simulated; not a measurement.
{"formula": "Sr2MgTeO6", "space_group": "C2/m", "property": "point defect", "of": {"defect": "Te vacancy"}, "method": {"name": "r²SCAN supercell at one k-point, searched from several starting structures in PBEsol, corrected for its size, and set against HSE06's band edges", "program": "VASP 6.6.1, with our DFT code for the band edges and the permittivity, and pydefect 0.10.1 for the correction", "known_error": "This sort of defect wasn't checked systematically, but donors' levels deeper than 0.1 eV were 0.4 eV from measured ones on average, and anion vacancies' 0.6 eV, and localised holes were up to 0.8 eV too deep; formation energies were 0.5 eV off for Schottky and Frenkel pairs, nearly all in halides, and a like calculation of neutral oxygen vacancies was 0.8 eV off."}, "notes": ["Charges from +4 to −6 were calculated, in a supercell of 60 atoms whose images lie 9.7 Å apart. There, at one mean-value k-point, away from Γ, VASP relaxed 94 defect structures with PBEsol, and then, with r²SCAN, the best at each charge that the defect held. A relaxation stops, often at its first step in the second functional, once it is predicted to gain under 4 meV more in the first or 8 meV in the second, and that gain is counted. One that runs out of steps may have up to 50 meV left. The size correction (after Kumagai and Oba) uses a static permittivity of 12.9 to 15.8 by axis.", "The remaining notes are on the crystal's structure and ground state.", "The gap in r²SCAN is typically 20 to 30% too narrow, by our tests."], "caution": "Some of these results are doubtful; see the notes after them.", "structure": {"cell": {"a": 9.694, "b": 5.596, "c": 5.63, "beta": 125.43}, "sites": [["Sr", "4i", 0.2499, 0, 0.7481], ["Mg", "2a", 0, 0, 0], ["Te", "2d", 0, 0.5, 0.5], ["O", "4i", 0.2594, 0, 0.2133], ["O", "8j", 0.024, 0.2584, 0.2842]], "relaxed_in": "r²SCAN", "starting_structure": "a calculated one from the Materials Project"}, "values": {"host_band_gap_eV": 4.58, "stable_charges": null, "transition_levels": [{"charges": "+4/+3", "above_valence_band_eV": 0.22, "below_conduction_band_eV": 4.37}, {"charges": "+3/+2", "above_valence_band_eV": 1.05, "below_conduction_band_eV": 3.54}, {"charges": "+2/0", "above_valence_band_eV": null, "below_conduction_band_eV": null}, {"charges": "0/-1", "above_valence_band_eV": null, "below_conduction_band_eV": null}, {"charges": "-1/-2", "above_valence_band_eV": 2.42, "below_conduction_band_eV": 2.17}, {"charges": "-2/-5", "above_valence_band_eV": null, "below_conduction_band_eV": null}, {"charges": "-5/-6", "above_valence_band_eV": 3.68, "below_conduction_band_eV": 0.9, "kind": "hole localised at the defect"}], "formation_energy_with_fermi_level_at_valence_band_top_eV": {"+4": 2.11, "+3": 2.33, "+2": 3.38, "+1": 5.68, "0": null, "-1": 9.98, "-2": 12.4, "-3": 15.66, "-4": 18.67, "-5": 21.59, "-6": 25.28}, "formation_energy_with_fermi_level_in_mid_gap_eV": null, "growth_for_these_energies": {"favours_the_defect": "most", "chemical_potentials_from_elements_at_0_K_eV": {"Te": -4.14}, "in_equilibrium_with": ["O₂ gas at 1000 K and 1 bar", "solid Sr₃TeO₆ from the Materials Project", "solid MgO from the Materials Project"]}, "opposite_growth": {"chemical_potentials_from_elements_at_0_K_eV": {"Te": 0.0}, "in_equilibrium_with": ["elemental Te"], "adds_to_formation_energy_eV": 4.14}, "unpaired_electrons": {"+4": 0, "+3": 1, "+2": 0, "0": 0, "-1": 1, "-2": 0, "-5": 1, "-6": 0}, "capture_of_a_carrier": {"charge_before": 1, "captures": "hole", "zero_phonon_line_eV": 2.3, "relaxation_energy_eV": 1.93, "mean_phonon_energy_meV": 32, "huang_rhys_factor": 59.9, "classical_barrier_to_nonradiative_capture_eV": 0.02, "emission_peak_if_radiative_eV": null, "emission_width_at_300_K_eV": null}}, "ground_state": {"method": "r²SCAN", "program": "our DFT code", "energy_above_hull_meV_per_atom": 0, "magnetic_order": "none"}, "notes_on_the_results": {"notes": ["Aligned by the mean electrostatic potential, HSE06's valence-band top lies 0.84 eV below r²SCAN's, and its conduction-band bottom 0.27 eV above r²SCAN's, whose gap is 3.47 eV with the supercell's settings. These values leave out spin–orbit coupling, which hardly changes the ground state's gap. Unless it is said below, a deep level stays put while those edges move, so its depth changes by that edge's shift.", "The level (−2/−5) isn't settled, since if the localised hole comes out too deep, it comes out too near the valence band. The crossing (−2/−6) doesn't depend on that, and lies 3.22 eV above the valence-band top. At the level (−5/−6) the hole is localised on a pair of O that were 3.01 Å apart. Its energy is taken from the orbital that it empties, in the distorted cell with that orbital filled, since r²SCAN would spread it out, and moves with the valence-band top from r²SCAN to HSE06.", "At a charge of −6, its 6 nearest O (at first 1.92 Å away) move about 0.25 Å outwards. At a charge of −2, one O atom nearby moves 1.5 Å, and then has 2 O at 1.47 Å. At a charge of −1, with one unpaired electron and 78% of the atoms' spin on two O, one O atom nearby moves 1.5 Å, and then has 2 O at 1.46 Å. At a charge of +2, one O atom nearby moves 1.7 Å, and then has 2 O at 1.46 Å, while one other O atom moves 1.7 Å, and 6 atoms have between them formed 4 O–O bonds of 1.46 Å. At a charge of +3, with one unpaired electron and 96% of the atoms' spin on six O, one O atom nearby moves 1.9 Å, into the empty site, and then has 2 O at 1.42 Å, while one other O atom moves 1.9 Å, and 6 atoms have between them formed 4 O–O bonds of 1.41 Å. At a charge of −5 the defect has the localised hole. It is shared by two O, which close from 3.01 to 2.72 Å and hold 49% and 34% of its orbital.", "At a charge of 0 it or the atoms near it can rearrange, but the best such structure that was found misses being stable by 0.28 eV where it comes nearest: one O atom nearby moves 1.3 Å, and then has 2 O at 1.47 Å, while one other O atom moves 1.0 Å, and 5 atoms have between them formed 3 O–O bonds of 1.47 to 1.52 Å.", "At a charge of +1 the defect can capture a hole from the valence-band top, which frees 2.30 eV. The atoms then move, by 10.4 amu^½ Å in mass-weighted distance, and give 1.93 eV to phonons, so the emission peaks at 0.37 eV. Of that relaxation, 0.39 eV is the correction for the cell's size, mostly for the ions' polarisation beyond it. The motion and its forces are only those within the cell. By the forces that set off that motion, the phonons' mean energy is 32 meV, and so the Huang–Rhys factor is 60. That makes the band 0.59 eV wide at half its height in the cold, and 0.79 eV at 300 K. The two states' parabolas cross 0.02 eV up, which is the classical barrier to capture without light. Any error in HSE06's gap passes into these energies. This capture is at the level (+2/+1), 2.30 eV above the valence-band top and 2.28 eV below the conduction-band bottom. That isn't among the levels above, since the state at a charge of +1 misses being stable by 0.10 eV where it comes nearest. In that state, with one unpaired electron and 71% of the atoms' spin on two O, one O atom nearby moves 1.4 Å, and then has 1 O at 1.41 Å, while one other O atom moves 1.3 Å, and 5 atoms have between them formed 3 O–O bonds of 1.41 to 1.46 Å. Stiff modes rule the phonons' mean energy, so the Huang–Rhys factor is a lower bound. By these energies so much of what the capture frees goes to phonons that it would hardly give light, so its peak and width are only for information. The hole is taken from its band's edge, though by this method it first traps itself in this crystal, by 0.46 eV, which would lower the zero-phonon line by as much. In our tests in GaN, this method's emission peaks were 0.15 to 0.9 eV too low.", "At a charge of +4, +3, −3 and −4 at least one starting structure didn't settle, or rearranged the whole cell, and is left out. At a charge of −4 or above, the vacancy's holes can bond the anions around it in many ways. So further starting structures brought those anions together, or moved one towards the empty site. The most promising new structures, if any, were also relaxed in r²SCAN, and count where it finds them clearly lower. A still lower one isn't ruled out. That near the valence-band top, and at so high a charge, (+4/+3) may not lie in the gap at all, given the error of the correction for the cell's size. At a charge of −6 the correction for the cell's size is 8.6 eV. It takes the charge as a point, and hasn't been tested here at so high a charge, so what rests on that state is less sure than usual.", "The closed shell at a charge of 0 came out unstable beside a stable open one, from whose structure it wasn't started. So a lower form or spin of it may have been missed, and its energy and levels aren't settled. That charge may be the lowest in mid-gap, so the energy there isn't settled. With the Fermi level at the conduction-band bottom, Mg on Te's site and a distant vacancy of Mg together cost 5.0 eV less, so there this vacancy may turn into such a pair. By this method a hole also traps itself in the perfect crystal, by 0.46 eV, so no more than the rest of its depth binds it to the defect.", "These numbers aren't settled, and are only for information. The charges that came out stable are +4, +3, +2, −1, −2, −5 and −6. With the Fermi level at the valence-band top, the formation energy came out at 8.06 eV at a charge of 0. Counted from the valence-band top, the runs put the level (+2/−1) at 2.20 eV and the level (−2/−5) at 3.07 eV. In mid-gap the formation energy came out at 7.69 eV.", "O₂ is taken as no richer than at 1000 K and 1 bar, and all else is at 0 K. With the Fermi level less than 0.37 eV below the conduction-band bottom its energy is below zero, so it would form until it had pushed the Fermi level back.", "The size correction reaches 8.6 eV, so the energy at a charge of −2, −3, −4 and −6 is less sure. The level (+4/+3) lies inside r²SCAN's own valence band, and would leave the gap if it moved with that edge to HSE06's. By this method, the last hole at a charge of +4 is bound hardly more deeply, if at all, than one that traps itself in the perfect crystal, which gains 0.46 eV with its self-interaction avoided. So it may belong or pass to the host, and that charge may not be stable. Its structure at a charge of +4 isn't described here, and may differ by bonds that are broken or made. Only the nearest neighbours are listed, so longer bonds may be left out. HSE06 often makes so wide a gap too narrow, by a few tenths of an eV or, in the widest, by over 2 eV, so levels may lie further from one edge or both than is given, and one just inside the true gap may be missed. The edges' error also passes into the formation energies of charged states, and of those with a shallow or localised carrier."]}, "run_times": {"this_property": ["Our DFT code, r²SCAN single point (10 atoms, 4×4×4 k-mesh): 4 s on 4 vCPUs (Intel Xeon 6975P-C).", "Our DFT code, HSE06 single point with band energies (10 atoms, 48 k-points, bands at 2 k-points): 35 s on 16 vCPUs (AMD EPYC).", "Our DFT code, r²SCAN single point with band energies (10 atoms, 162 k-points, bands at 4 k-points): 7 s on 4 vCPUs (AMD EPYC).", "Our DFT code, r²SCAN DFPT Γ-point phonons, permittivity and Born charges with their ground state (10 atoms, 4×4×4 k-mesh, further k-points of its own for the field's response): 88 s on 4 vCPUs (Intel Xeon Platinum 8488C).", "pydefect, finite-size charge corrections, 112 runs: 2 to 4 s each on 4 vCPUs, summing to 4.1 min.", "Its runs, timed or not, include those on the perfect crystal, and any on an element, but not those behind its hull of competing phases."]}}